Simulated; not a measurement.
{"formula": "WMoSe2S2", "space_group": "P3m1", "property": "phonon spectrum", "method": {"name": "harmonic phonons by finite displacements in r²SCAN+rVV10", "program": "The DFT code for the forces and phonopy 4.13 for the interpolation, with our own scripts for the force constants and sums", "known_error": "In our tests of r²SCAN on insulators without moments, the highest optical frequency at Γ, without any longitudinal shift, was typically 1.3% from the measured one (91 crystals) and the entropy at 298 K 1.2% (62), with nine in ten within about 6 and 4%, but one soft polar mode was 30% too low."}, "notes": ["The force constants are from frozen waves at 8 distinct wavevectors, on a superlattice that is at least 12 Å across.", "The LO–TO splitting is from Born charges and ε∞ found by perturbation theory with r²SCAN.", "The optical frequencies at Γ are without the shift of the longitudinal modes.", "The sums over the modes are given whether or not the crystal survives to each temperature, and leave out anharmonicity and thermal expansion.", "An instability between the calculated wavevectors could be missed, as could a weak one to a uniform strain.", "The Debye temperature is that of a Debye spectrum with the same mean frequency, and can lie far from the usual one, which rests on the sound waves.", "The dispersion's lines are in the reciprocal axes of the conventional cell, and run from Γ up to the wave that doubles the primitive cell. A point with * is interpolated, which is least sure for the lowest branches, and can make a real mode imaginary. At ζ = 0 the longitudinal modes have their shift for that direction.", "The values leave out spin–orbit coupling.", "The remaining notes are on the crystal's structure and ground state.", "With spin–orbit coupling a gap in r²SCAN+rVV10 is usually too narrow, so it needn't be nearer the real one than the gap without."], "caution": "Some of these results are doubtful; see the notes after them.", "structure": {"cell": {"a": 3.234, "c": 25.594}, "sites": [["W", "1a", 0, 0, 0], ["W", "1b", "1/3", "2/3", 0.2505], ["Mo", "1a", 0, 0, 0.5002], ["Mo", "1b", "1/3", "2/3", 0.7497], ["Se", "1a", 0, 0, 0.1845], ["Se", "1a", 0, 0, 0.3165], ["Se", "1a", 0, 0, 0.684], ["Se", "1a", 0, 0, 0.8154], ["S", "1b", "1/3", "2/3", 0.0602], ["S", "1b", "1/3", "2/3", 0.4402], ["S", "1b", "1/3", "2/3", 0.5603], ["S", "1b", "1/3", "2/3", 0.9398]], "relaxed_in": "r²SCAN+rVV10", "starting_structure": "a calculated one from the Alexandria database"}, "values": {"has_imaginary_modes": null, "highest_frequency_cm-1": 462, "optical_frequencies_at_gamma_cm-1": [16, 16, 19, 19, 26, 26, 28, 34, 46, 172, 172, 177, 177, 247, 252, 252, 254, 279, 279, 290, 290, 293, 293, 315, 346, 346, 360, 373, 373, 409, 420, 429, 461], "highest_longitudinal_frequency_at_gamma_cm-1": 462, "frequencies_at_zone_boundary_cm-1": {"A": [9, 9, 10, 10, 16, 18, 22, 22, 26, 26, 39, 45, 172, 172, 177, 177, 247, 252, 252, 254, 279, 279, 290, 290, 293, 293, 315, 346, 346, 361, 373, 373, 409, 420, 429, 462], "M": [105, 116, 127, 132, 132, 140, 146, 154, 163, 170, 171, 190, 199, 213, 221, 229, 232, 241, 248, 268, 271, 291, 298, 306, 307, 314, 323, 330, 337, 348, 350, 360, 363, 373, 400, 403], "L": [105, 116, 127, 132, 132, 140, 146, 154, 163, 170, 171, 190, 199, 213, 221, 229, 232, 241, 248, 268, 271, 291, 298, 306, 307, 314, 323, 330, 337, 348, 350, 360, 363, 373, 400, 403]}, "dispersion_cm-1": {"(ζ, 0, 0)": {"ζ = 0": [0, 0, 0, 16, 16, 19, 19, 27, 27, 28, 34, 46, 171, 171, 177, 177, 247, 252, 252, 254, 279, 279, 290, 290, 293, 294, 315, 346, 346, 360, 373, 373, 409, 420, 429, 461], "ζ = 1/4": [71, 77, 81, 82, 88, 93, 96, 109, 120, 136, 139, 171, 182, 189, 207, 215, 227, 229, 251, 271, 287, 289, 295, 303, 304, 316, 327, 334, 339, 348, 353, 364, 385, 405, 410, 413], "ζ = 1/2": [105, 116, 127, 132, 132, 140, 146, 154, 163, 170, 171, 190, 199, 213, 221, 229, 232, 241, 248, 268, 271, 291, 298, 306, 307, 314, 323, 330, 337, 348, 350, 360, 363, 373, 400, 403]}, "(ζ, ζ, 0)": {"ζ = 0": [0, 0, 0, 16, 16, 19, 19, 27, 27, 28, 34, 46, 171, 171, 177, 177, 247, 252, 252, 254, 279, 279, 290, 290, 293, 294, 315, 346, 346, 360, 373, 373, 409, 420, 429, 461], "ζ = 1/3*": [107, 131, 136, 141, 147, 150, 152, 172, 177, 181, 184, 204, 213, 215, 216, 224, 226, 232, 259, 262, 262, 285, 300, 311, 314, 326, 330, 331, 341, 345, 348, 348, 351, 360, 388, 392], "ζ = 1/2": [105, 116, 127, 132, 132, 140, 146, 154, 163, 170, 171, 190, 199, 213, 221, 229, 232, 241, 248, 268, 271, 291, 298, 306, 307, 314, 323, 330, 337, 348, 350, 360, 363, 373, 400, 403]}, "(0, 0, ζ)": {"ζ = 0": [0, 0, 0, 16, 16, 19, 19, 27, 27, 28, 34, 46, 171, 171, 177, 177, 247, 252, 252, 254, 279, 279, 290, 290, 293, 293, 315, 346, 346, 361, 373, 373, 409, 420, 429, 462], "ζ = 1/4*": [5, 5, 8, 14, 14, 21, 21, 24, 26, 26, 37, 46, 171, 171, 177, 177, 247, 252, 252, 254, 279, 279, 290, 290, 293, 293, 315, 346, 346, 361, 373, 373, 409, 420, 429, 462], "ζ = 1/2": [9, 9, 10, 10, 16, 18, 22, 22, 26, 26, 39, 45, 172, 172, 177, 177, 247, 252, 252, 254, 279, 279, 290, 290, 293, 293, 315, 346, 346, 361, 373, 373, 409, 420, 429, 462]}}, "density_of_states": {"bin_width_cm-1": 25, "percent_of_modes": [0, 2, 2, 4, 7, 10, 6, 6, 9, 5, 7, 6, 10, 10, 8, 3, 4, 0, 0]}, "mean_frequency_cm-1": 242, "mean_frequency_by_element_cm-1": {"W": 172, "Mo": 240, "Se": 201, "S": 320}, "debye_temperature_of_the_mean_frequency_K": 465, "widest_gap_cm-1": 0, "zero_point_energy_meV_per_atom": 45.0, "vibrational_free_energy_meV_per_atom": {"50 K": 45, "100 K": 43, "200 K": 30, "298 K": 8, "600 K": -100, "1000 K": -301}, "vibrational_entropy_J_per_K_mol_atoms": {"50 K": 1.8, "100 K": 6.7, "200 K": 17.3, "298 K": 25.5, "600 K": 41.8, "1000 K": 54.3}, "isochoric_heat_capacity_J_per_K_mol_atoms": {"50 K": 3.9, "100 K": 11.0, "200 K": 19.1, "298 K": 22.0, "600 K": 24.1, "1000 K": 24.7}, "isochoric_specific_heat_at_298_K_J_per_g_K": 0.263, "mean_on_site_force_constant_N_per_m": {"W": 405, "Mo": 384, "Se": 208, "S": 206}, "rms_displacement_along_one_axis_at_298_K_Å": null, "rms_displacement_along_one_axis_at_0_K_Å": null, "rms_displacement_by_axis_at_298_K_Å": null}, "ground_state": {"method": "r²SCAN+rVV10", "program": "dft", "energy_above_hull_meV_per_atom": 29, "magnetic_order": "none"}, "notes_on_the_results": {"notes": ["The zone's boundary is listed only where a wave doubles the cell. The softest mode there has 56% of its kinetic energy on W, 29% on Se and 10% on S, and moves the atoms mostly perpendicular to c.", "The spectrum has no gap wider than 6 cm⁻¹.", "A mode at Γ or on the zone's boundary is too soft, beside the calculation's noise, to be sure of its frequency or that it's real, so the displacements are unsettled and may be far off, and the sums at 50 to 200 K are less sure than the rest.", "The remaining notes are on the crystal's structure and ground state.", "The crystal's relaxation moved far from the starting structure.", "At its size, the gap in r²SCAN+rVV10 is typically 20 to 40% too narrow, by our tests, and can be under half the real one."]}, "run_times": {"this_property": ["r²SCAN+rVV10 single point, 169 runs: from 15 s (12 atoms, 384 k-points) to 7.8 min (48 atoms, 96 k-points) on 16 vCPUs, summing to 8.3 h.", "r²SCAN DFPT permittivity and Born charges with their ground state (12 atoms, 225 k-points, further k-points of its own for the field's response): 60 s on 16 vCPUs (Intel Xeon).", "phonopy, phonon spectrum and thermal properties from given force constants (12 atoms): 3 s on 4 vCPUs (AMD EPYC).", "phonopy, phonon density of states from given force constants (12 atoms): 2 s on 4 vCPUs (AMD EPYC).", "phonopy, phonon dispersion from given force constants (12 atoms): 2 s on 4 vCPUs (AMD EPYC).", "Together these used 133 vCPU-hours."]}}